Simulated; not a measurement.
{"formula": "Sr3Sb2Te2S4", "space_group": "R-3m", "property": "electronic permittivity and Born charges", "method": {"name": "HSE06 perturbation theory, with the ions held, on the structure from r²SCAN+rVV10", "program": "dft", "known_error": "In our tests of HSE06 on 19 crystals without moments, the electronic permittivity was typically 2% from the measured one, and at worst 35% too low."}, "notes": ["Those differ slightly, which adds to the error of any difference between the runs, and can by itself fail a check.", "The indices and the reflectance, at normal incidence, hold well below the gap and above the vibrations, and the polarisability is by Clausius and Mossotti's relation. A single permittivity is a mean over directions, and the single index and the reflectance follow from the mean electronic permittivity. The principal indices are listed lowest first, and the birefringence is their spread.", "Tensors have x along a and y in the plane of a and b, and a Born tensor is that of the atom at its site's listed position, with a row for each direction of the field. An element's sites are numbered in the structure's order.", "The structure's stability wasn't tested in HSE06.", "The values leave out spin–orbit coupling.", "The remaining notes are on the crystal's structure and ground state.", "Without spin–orbit coupling, a narrow gap in r²SCAN+rVV10 of a compound of Sb, Te, Hg or Tl can be too wide as well as too narrow.", "With spin–orbit coupling a gap in r²SCAN+rVV10 is usually too narrow, so it needn't be nearer the real one than the gap without."], "caution": "Some of these results are doubtful; see the notes after them.", "values": {"electronic_permittivity": 9.06, "refractive_index": 3.01, "principal_refractive_indices": [2.494, 3.236, 3.236], "birefringence": 0.742, "reflectance_below_the_gap": 0.251, "electronic_polarisability_Å3_per_formula_unit": 54.8, "electronic_permittivity_tensor": [[10.5, 0, 0], [0, 10.5, 0], [0, 0, 6.22]], "born_charges_e": [{"site": "Sr1", "mean": 2.72, "tensor": [[2.34, 0, 0], [0, 2.34, 0], [0, 0, 3.46]]}, {"site": "Sr2", "mean": 2.64, "tensor": [[2.31, 0, 0], [0, 2.31, 0], [0, 0, 3.3]]}, {"site": "Sb", "mean": 4.58, "tensor": [[6.1, 0, 0], [0, 6.1, 0], [0, 0, 1.54]]}, {"site": "Te", "mean": -1.86, "tensor": [[-2.61, 0, 0], [0, -2.61, 0], [0, 0, -0.37]]}, {"site": "S1", "mean": -3.95, "tensor": [[-4.54, 0, 0], [0, -4.54, 0], [0, 0, -2.77]]}, {"site": "S2", "mean": -2.76, "tensor": [[-2.42, 0, 0], [0, -2.42, 0], [0, 0, -3.44]]}]}, "structure": {"cell": {"a": 4.218, "c": 61.342}, "sites": [["Sr", "3a", 0, 0, 0], ["Sr", "6c", 0, 0, 0.2763], ["Sb", "6c", 0, 0, 0.4463], ["Te", "6c", 0, 0, 0.1925], ["S", "6c", 0, 0, 0.0849], ["S", "6c", 0, 0, 0.3618]], "relaxed_in": "r²SCAN+rVV10", "starting_structure": "a calculated one, made by putting other elements into a structure from the Materials Project or the Crystallography Open Database and relaxing it with the learned potential PET-OMat"}, "ground_state": {"method": "r²SCAN+rVV10", "program": "dft", "energy_above_hull_meV_per_atom": 35, "magnetic_order": "none"}, "notes_on_the_results": {"notes": ["The field's k-mesh was a little too coarse. So HSE06's response is corrected by two thirds of the change that r²SCAN shows from that mesh to a converged one, since HSE06's electronic permittivity changed by about that share in our tests. Uncorrected, the mean electronic permittivity is 8.98.", "Where the gap without exact exchange is narrow or closed, as it is here, HSE06's electronic permittivity can be far off."]}, "run_times": {"this_property": ["HSE06 single point (11 atoms, 25 k-points): 21 s on 16 vCPUs (Intel Xeon).", "HSE06 DFPT permittivity and Born charges with their ground state, 2 runs (11 atoms): 4.2 min (25 k-points) and 6.7 h (121 k-points) on 32 vCPUs (AMD EPYC).", "r²SCAN DFPT permittivity and Born charges with their ground state (11 atoms, 25 k-points): 3.5 min on 4 vCPUs (Intel Xeon).", "r²SCAN DFPT permittivity and Born charges with their ground state (11 atoms, 121 k-points): 3.2 min on 16 vCPUs (Intel Xeon).", "r²SCAN DFPT permittivity and Born charges with their ground state (11 atoms, 100 k-points, further k-points of its own for the field's response): 47 s on 16 vCPUs (AMD EPYC).", "Together these used 219 vCPU-hours."]}}